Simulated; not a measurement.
{"formula": "NaGaSiO4", "space_group": "P6_3", "property": "spontaneous polarisation and its reversal", "method": {"name": "r²SCAN, by the Berry phase along a path from a relaxed non-polar structure, at 0 K", "program": "The DFT code, with our own scripts for that structure, the path, the branch and the barrier", "known_error": "No measurement tests this route's polarisation, but those of 22 ferroelectric phases were typically 28% from the measured ones in our tests."}, "notes": ["The polarisation by this route is the change from the reference, a non-polar structure halfway to the reversed crystal, on the one branch that the Berry phase follows over 11 points of a path from there to the crystal, which are interpolated and not relaxed. It is the charge that this route carries, and one that moves other atoms, or turns whole molecules, can give another size or the opposite sign.", "The reference was relaxed with its symmetry held, and is given with its own axes, origin and order of sites.", "The ideal field comes from the path's steepest slope of the energy against the polarisation, with the whole crystal turning over at once. Real crystals switch at far lower fields, by moving the walls between domains, if they don't break down first.", "Of six far references that were found, DFT was given only the two that a learned potential, PET-OMat, chose after relaxing each itself. No value here is the potential's.", "References were sought only in the crystal's primitive cell. An antipolar order that needs a larger cell wasn't tried, and could lie far lower, even below the crystal.", "The remaining notes are on the crystal's structure and ground state.", "The gap in r²SCAN is typically 20 to 30% too narrow, by our tests."], "caution": "Some of these results are doubtful; see the notes after them.", "values": {"spontaneous_polarisation_μC_per_cm2": null, "switching_barrier_upper_bound_meV_per_atom": 676, "polar_well_depth_upper_bound_meV_per_atom": 118, "ideal_switching_field_upper_bound_MV_per_cm": 310, "polarisation_by_this_route_μC_per_cm2": 81.1, "its_components_along_the_axes_μC_per_cm2": {"c": -81.1}, "quanta_between_branches_μC_per_cm2": {"c": 24.3}, "shifts_along_the_polarisation_Å": {"Na1": 0.67, "Na2": 0.23, "Na3": 0.32, "Ga": 0.06, "Si": 1.01, "O1": 0.33, "O2": 0.16, "O3": -0.35, "O4": -0.14}, "reference_band_gap_eV": 3.9, "reference_energy_above_the_crystal_meV_per_atom": 118, "reference_structure": {"space_group": "P6_3/m", "cell": {"a": 8.7, "c": 7.889}, "sites": [["Na", "2b", 0, 0, 0], ["Na", "4f", "1/3", "2/3", 0.0441], ["Ga", "6h", 0.3413, 0.0261, 0.25], ["Si", "6h", 0.3376, 0.3078, 0.25], ["O", "6h", 0.0786, 0.5545, 0.25], ["O", "6h", 0.1064, 0.8733, 0.25], ["O", "12i", 0.1741, 0.3876, 0.5938]]}}, "structure": {"cell": {"a": 8.723, "c": 8.241}, "sites": [["Na", "2a", 0, 0, 0], ["Na", "2b", "1/3", "2/3", 0.0095], ["Na", "2b", "1/3", "2/3", 0.5866], ["Ga", "6c", 0.0288, 0.343, 0.3234], ["Si", "6c", 0.0257, 0.342, 0.7085], ["O", "6c", 0.0881, 0.5345, 0.7914], ["O", "6c", 0.1048, 0.2376, 0.8111], ["O", "6c", 0.1171, 0.3811, 0.5296], ["O", "6c", 0.1885, 0.7785, 0.1921]], "relaxed_in": "r²SCAN", "starting_structure": "a calculated one from the Materials Project"}, "ground_state": {"method": "r²SCAN", "program": "dft", "energy_above_hull_meV_per_atom": 0, "magnetic_order": "none"}, "notes_on_the_results": {"notes": ["The polarisation is given as this route's and not as the crystal's, since a path with a barrier of over 300 meV per atom doesn't show that a field could reverse the crystal.", "The shifts of the crystal's sites run from the reference to the crystal, and are measured from the mean of the O atoms. The largest shift in any direction is 1.09 Å, of Si.", "The path has a hump, 48% of the way from the crystal to the reference. It may be far smaller or absent on a better path, and another route could be easier. Without the hump, the barrier would be the reference's own height.", "The path has a gap at every point that was calculated.", "The search went on to far references, which take a large shear, or a shift of over 1.2 Å for some atom or 0.56 Å as a root mean square. Their paths' values are printed only for comparison, since a real crystal may well not switch by so long a route.", "A far one, in space group P6_3/m, lies 176 meV per atom above the crystal. Its unrelaxed path's barrier is 306 meV per atom, and it carries 64.7 μC/cm².", "A far one, in space group P-3c1, lies 167 meV per atom above the crystal. Its unrelaxed path's barrier is 445 meV per atom, and it carries 64.7 μC/cm²."]}, "run_times": {"this_property": ["r²SCAN relaxation, 6 runs (42 atoms): from 12 s (3×3×3 k-mesh, 9 steps) to 43 s (100 k-points, 2 steps) on 16 vCPUs, summing to 2.2 min.", "r²SCAN single point, 2 runs (42 atoms, 5×5×5 k-mesh): 16 to 20 s each on 16 vCPUs (Intel Xeon).", "r²SCAN single point with band energies, 5 runs (42 atoms): from 21 s (3×3×3 k-mesh, bands at 18 k-points) to 46 s (3×3×3 k-mesh, bands at 47 k-points) on 16 vCPUs (Intel Xeon), summing to 2.5 min.", "r²SCAN single point with band energies (42 atoms, 18 k-points, bands at 4 k-points): 50 s on 4 vCPUs (Intel Xeon).", "r²SCAN single point with Berry-phase polarisation, 35 runs (42 atoms): from 34 s to 64 s (both of those: 3×3×3 k-mesh) on 4 vCPUs (Intel Xeon), summing to 30 min.", "The learned potential PET-OMat, screening of polarisation-switching paths (42 atoms, 6 paths): 60 s on 4 vCPUs (AMD EPYC).", "Together these used 3.5 vCPU-hours."]}}